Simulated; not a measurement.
{"formula": "C17H16O", "space_group": "P2_1", "property": "refractive index and optical absorption", "method": {"name": "r²SCAN+rVV10 by independent particles, moved to HSE06's gap, without excitons, local fields, phonons or spin–orbit coupling", "program": "dft", "known_error": "In our tests on three crystals of molecules or rare-gas atoms the refractive index was 6 to 9% too high, partly because their relaxed cells are denser than the measured ones."}, "notes": ["Local fields, which are strong in a molecule or a molecular ion, would lower the index most along its bonds, and can halve the birefringence, though they hardly changed a carbonate's.", "The onsets rest on HSE06's gap, which is too narrow in such crystals, and leave out excitons, which lower a real edge and so take back much of that error, or reverse it. In our two tests, that gap lay 0.3 and 0.4 eV above the measured edge of absorption.", "Coordinates of k are in the reciprocal axes of the conventional cell.", "The remaining notes are on the crystal's structure and ground state.", "In a crystal of molecules, the gap in r²SCAN+rVV10 was typically 35 to 45% narrower than by G₀W₀ in our tests."], "structure": {"cell": {"a": 5.998, "b": 7.289, "c": 13.324, "beta": 95.98}, "sites": [["C", "2a", 0.0177, 0, 0.4274], ["C", "2a", 0.076, 0.7451, 0.2508], ["C", "2a", 0.0766, 0.8375, 0.0281], ["C", "2a", 0.1206, 0.8354, 0.9276], ["C", "2a", 0.1438, 0.2871, 0.7082], ["C", "2a", 0.1638, 0.3991, 0.6299], ["C", "2a", 0.1824, 0.9154, 0.2101], ["C", "2a", 0.215, 0.0801, 0.3775], ["C", "2a", 0.2271, 0.9149, 0.1036], ["C", "2a", 0.2411, 0.8174, 0.7304], ["C", "2a", 0.2409, 0.0606, 0.2702], ["C", "2a", 0.2417, 0.6579, 0.3299], ["C", "2a", 0.2517, 0.9191, 0.4519], ["C", "2a", 0.3142, 0.7374, 0.4179], ["C", "2a", 0.3206, 0.9102, 0.9013], ["C", "2a", 0.4252, 0.9916, 0.0744], ["C", "2a", 0.4719, 0.9904, 0.9751], ["H", "2a", 0.0005, 0.7727, 0.8717], ["H", "2a", 0.0325, 0.5848, 0.5121], ["H", "2a", 0.0438, 0.6478, 0.1889], ["H", "2a", 0.0801, 0.2783, 0.9532], ["H", "2a", 0.0858, 0.8946, 0.712], ["H", "2a", 0.201, 0.6781, 0.7529], ["H", "2a", 0.2939, 0.2233, 0.7454], ["H", "2a", 0.2704, 0.2112, 0.4098], ["H", "2a", 0.3307, 0.4223, 0.6075], ["H", "2a", 0.3083, 0.5244, 0.3122], ["H", "2a", 0.3152, 0.1783, 0.2361], ["H", "2a", 0.3325, 0.8108, 0.6641], ["H", "2a", 0.3286, 0.9586, 0.5259], ["H", "2a", 0.3725, 0.5468, 0.0461], ["H", "2a", 0.4337, 0.6636, 0.4697], ["H", "2a", 0.4519, 0.5473, 0.8683], ["O", "2a", 0.3857, 0.907, 0.8063]], "relaxed_in": "r²SCAN+rVV10", "starting_structure": "a measured one from the Crystallography Open Database"}, "values": {"refractive_index_at_long_wavelengths": 1.82, "electronic_permittivity": 3.3, "refractive_index_at_589_nm": 1.87, "refractive_index_at_589_nm_by_polarisation": {"along b": 1.76, "perpendicular to the bc plane": 1.78, "along c": 2.07}, "birefringence_at_long_wavelengths": 0.259, "birefringence_at_589_nm": 0.316, "abbe_number": 19, "onset_of_direct_absorption_at_1_per_μm_eV": 4.17, "onset_above_band_gap_eV": 0.04, "onset_of_direct_absorption_at_10_per_μm_eV": 4.22, "direct_absorption_at_589_nm_per_μm": 0, "efficiency_of_an_ideal_solar_cell_0.5_μm_thick_by_direct_absorption_percent": 0.0}, "ground_state": {"method": "r²SCAN+rVV10", "program": "dft", "energy_above_hull_meV_per_atom": 230, "magnetic_order": "none"}, "notes_on_the_results": {"notes": ["Every transition is moved up by 0.79 eV, which makes the least direct gap 4.16 eV, as in HSE06. The band gap in HSE06 is 4.14 eV, and without phonons nothing is absorbed between the two.", "The transition across r²SCAN+rVV10's least direct gap, at the zone-boundary point k = (0, 0, 0.5), is weak: its Kane energy 2|p|²/m is 0.02 eV, as a mean over polarisations. The first transition at that point whose mean Kane energy is 1 eV or more lies 0.07 eV higher. But absorption is strong just above that gap, so the transition across the least direct gap doesn't describe the edge.", "The polarisations' onsets lie close together: their spread, from where one reaches 1 per μm to where all do, is 0.08 eV.", "Up to 11 eV, the mean ε₂, smoothed by 0.1 eV, has peaks of 5.7 at 4.4 eV, 3.6 at 6.1 eV and 1.7 at 8.4 eV.", "The remaining notes are on the crystal's structure and ground state.", "Its volume ends 5% smaller than in the measured structure from which it began. The calculation leaves out thermal and zero-point expansion."]}, "run_times": {"this_property": ["HSE06 single point with band energies (68 atoms, 18 k-points, bands at 8 k-points): 34 s on 32 vCPUs (AMD EPYC).", "r²SCAN+rVV10 single point with independent-particle optics (68 atoms, 36 k-points, 18-point k-mesh for the optics, 240 bands, k·p interpolation between the k-points): 43 s on 16 vCPUs (AMD EPYC).", "r²SCAN+rVV10 single point with independent-particle optics (68 atoms, 36 k-points, 1 k-point for the optics, 92 empty bands): 31 s on 16 vCPUs (AMD EPYC).", "Together these used 38 vCPU-minutes."]}}